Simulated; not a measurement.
{"material": "amorphous Al₀.₆B₀.₄O₁.₅ on Si", "family": "amorphous insulators on silicon, germanium and other cubic channels", "design": {"channel": "Si", "host": "Al", "guest": "B", "share": 0.4, "nitrogen": 0}, "what": "one cell of amorphous Al₀.₆B₀.₄O₁.₅", "formula": "Al30B20O75", "method": "Quenched from the melt with the learned potential PET-MAD, which also gave the vibrations, and relaxed with its cell in r²SCAN (our DFT code). The gap with vibrations is from one snapshot, so its difference from the gap at rest is noisy. A gap is at Γ. It passes over one filled level for every 20 anions, and up to as many empty ones that are spread over fewer than ten atoms. The optical permittivity is from r²SCAN in VASP.", "check_against_measurements": {"summary": "This method failed its check, against internal photoemission from one group on 12 channels and photoemission from seven groups on silicon. Between channels, a change in the insulator's conduction edge over the channel's valence edge was 0.68 eV off (root mean square), where 0.5 was allowed and predicting no change gives 0.70. A change of insulator was 0.69 eV off for electrons, against 0.64, and 0.87 for holes, against 0.92. Without silica, both were about twice as far off as predicting no change. Against internal photoemission, the conduction edges of insulators other than silica lay 0.5 eV too low on silicon, on average, and 0.5 eV too high on germanium. Barriers for holes were 0.7 eV too high on average, and Al₂O₃'s and HfO₂'s on silicon 0.9 to 2.3 eV too high. Nine of the alloy channels weren't compared, SiGe among them. The channel's gap, which the barrier for electrons subtracts, is unchecked, as are the density, the permittivity and the bonds.", "properties": {}}, "caveats": ["By our own rule, a cell is partly crystallised if its cations' strongest Bragg peak is over half a perfect crystal's. Glassy ones have 0.15 to 0.4 of it, and some lie between.", "The hybrid's gaps of these glasses can miss those of real films by about 2 eV either way. Silica's is 9.9 eV against a measured 8.9 (Afanas'ev and Stesmans, 2000)."], "quench_ps": 14.4, "partly_crystallised": false, "density_g_cm3": 2.304, "optical_permittivity_zz": 2.296, "gap_ev": {"r2scan": 4.76, "hse06": 5.917, "dielectric_dependent_pbe0": 8.544, "dielectric_dependent_pbe0_with_vibrations": 8.201}, "cations": {"Al": {"anions_around": 4.367, "median_bond_angstrom": 1.801}, "B": {"anions_around": 2.95, "median_bond_angstrom": 1.367}}, "largest_force_left_ev_angstrom": 0.05, "structure_from_learned_potential": {"lattice_angstrom": [[11.728, 0.0, 0.0], [0.0, 11.728, 0.0], [0.0, 0.0, 11.728]], "sites_fractional": [["O", 0.639, 0.0766, 0.9648], ["O", 0.5011, 0.5252, 0.5023], ["O", 0.7816, 0.748, 0.0444], ["O", 0.8017, 0.5035, 0.0329], ["Al", 0.475, 0.101, 0.4783], ["B", 0.9951, 0.1298, 0.4986], ["Al", 0.8964, 0.9397, 0.6022], ["Al", 0.7334, 0.0753, 0.8], ["O", 0.7179, 0.2661, 0.3006], ["O", 0.8885, 0.9173, 0.2401], ["B", 0.843, 0.9063, 0.842], ["B", 0.7515, 0.4843, 0.9273], ["B", 0.556, 0.1362, 0.0218], ["O", 0.9792, 0.4772, 0.1248], ["O", 0.1998, 0.3609, 0.0854], ["O", 0.0852, 0.1878, 0.7806], ["O", 0.9622, 0.6123, 0.9755], ["Al", 0.465, 0.6346, 0.1828], ["Al", 0.3607, 0.0271, 0.0168], ["Al", 0.9514, 0.2252, 0.8613], ["O", 0.4006, 0.7407, 0.0915], ["B", 0.9926, 0.9008, 0.1864], ["Al", 0.6646, 0.9298, 0.4248], ["Al", 0.852, 0.0213, 0.3506], ["O", 0.831, 0.9536, 0.735], ["Al", 0.4917, 0.4412, 0.6226], ["Al", 0.7081, 0.5657, 0.2291], ["Al", 0.1167, 0.2641, 0.3739], ["O", 0.5208, 0.9533, 0.4776], ["O", 0.8465, 0.1267, 0.8773], ["O", 0.2166, 0.5493, 0.4738], ["O", 0.3169, 0.6218, 0.8803], ["O", 0.9659, 0.1091, 0.3853], ["Al", 0.6221, 0.1573, 0.2692], ["O", 0.6636, 0.5637, 0.8995], ["B", 0.3276, 0.2417, 0.5963], ["O", 0.5926, 0.166, 0.5397], ["O", 0.9826, 0.0583, 0.5848], ["Al", 0.6555, 0.68, 0.9988], ["B", 0.5257, 0.8426, 0.5347], ["O", 0.4483, 0.146, 0.9882], ["O", 0.68, 0.8306, 0.3142], ["O", 0.2755, 0.6317, 0.6807], ["Al", 0.3557, 0.183, 0.2447], ["Al", 0.0929, 0.687, 0.1941], ["B", 0.8697, 0.4427, 0.5136], ["Al", 0.7329, 0.7127, 0.4034], ["O", 0.4637, 0.9247, 0.0384], ["B", 0.4717, 0.8141, 0.0231], ["O", 0.219, 0.7823, 0.4988], ["O", 0.1811, 0.6443, 0.0915], ["O", 0.5896, 0.1965, 0.1223], ["O", 0.0383, 0.5927, 0.3013], ["O", 0.2498, 0.9377, 0.363], ["O", 0.7745, 0.3991, 0.8596], ["O", 0.6322, 0.7964, 0.5131], ["O", 0.0417, 0.6379, 0.5484], ["O", 0.7063, 0.9432, 0.1078], ["Al", 0.157, 0.5535, 0.6156], ["O", 0.2132, 0.1657, 0.3077], ["B", 0.9181, 0.5294, 0.0406], ["Al", 0.2013, 0.0244, 0.2524], ["B", 0.6982, 0.9786, 0.0014], ["O", 0.3116, 0.0646, 0.156], ["O", 0.7202, 0.2042, 0.6967], ["O", 0.7036, 0.0493, 0.3289], ["O", 0.9297, 0.8449, 0.8822], ["Al", 0.7631, 0.8208, 0.1871], ["O", 0.4398, 0.7978, 0.5907], ["O", 0.2216, 0.3529, 0.4301], ["O", 0.3891, 0.5294, 0.1037], ["O", 0.8047, 0.4484, 0.265], ["O", 0.3953, 0.3331, 0.6078], ["O", 0.0782, 0.9731, 0.1928], ["B", 0.2554, 0.958, 0.8071], ["O", 0.9451, 0.442, 0.4376], ["O", 0.851, 0.6839, 0.4907], ["O", 0.6486, 0.586, 0.3754], ["Al", 0.06, 0.2992, 0.6658], ["Al", 0.3068, 0.6349, 0.0242], ["O", 0.4801, 0.1413, 0.3274], ["O", 0.7949, 0.4346, 0.5892], ["Al", 0.1198, 0.6513, 0.4183], ["O", 0.0006, 0.7954, 0.1261], ["O", 0.2641, 0.8577, 0.7511], ["O", 0.2257, 0.2389, 0.6628], ["O", 0.6266, 0.4185, 0.197], ["B", 0.7184, 0.3683, 0.2554], ["Al", 0.9594, 0.4608, 0.2829], ["Al", 0.0577, 0.3429, 0.1011], ["O", 0.2415, 0.0543, 0.7399], ["B", 0.9441, 0.7131, 0.5514], ["Al", 0.2988, 0.4255, 0.1655], ["Al", 0.5282, 0.3429, 0.1035], ["Al", 0.299, 0.7832, 0.6308], ["O", 0.803, 0.6809, 0.2557], ["O", 0.1513, 0.7644, 0.3182], ["O", 0.6078, 0.6343, 0.136], ["B", 0.531, 0.578, 0.4059], ["Al", 0.5551, 0.4609, 0.8428], ["O", 0.0482, 0.2353, 0.5138], ["O", 0.9646, 0.8111, 0.6044], ["Al", 0.9232, 0.7519, 0.9951], ["O", 0.7419, 0.9308, 0.9014], ["O", 0.3488, 0.1483, 0.5322], ["O", 0.2613, 0.494, 0.2902], ["O", 0.0367, 0.3287, 0.2613], ["O", 0.9195, 0.3042, 0.7287], ["Al", 0.7678, 0.3475, 0.7159], ["B", 0.1868, 0.1528, 0.7352], ["O", 0.9902, 0.2814, 0.9905], ["O", 0.5459, 0.763, 0.9511], ["O", 0.5312, 0.3855, 0.9649], ["B", 0.3434, 0.592, 0.7751], ["O", 0.6093, 0.4068, 0.7126], ["O", 0.4388, 0.5245, 0.7526], ["B", 0.6343, 0.1396, 0.6436], ["B", 0.2134, 0.8361, 0.3947], ["B", 0.2387, 0.46, 0.3964], ["O", 0.2644, 0.9723, 0.9215], ["O", 0.4027, 0.3144, 0.1878], ["O", 0.4579, 0.6252, 0.3287], ["O", 0.1055, 0.4373, 0.675], ["O", 0.6131, 0.0457, 0.7082], ["O", 0.8086, 0.9487, 0.4784]]}, "structure_after_r2scan": {"lattice_angstrom": [[11.745, -0.098, -0.11], [-0.098, 12.085, -0.078], [-0.11, -0.078, 11.302]], "sites_fractional": [["O", 0.6442, 0.0722, 0.9677], ["O", 0.5062, 0.512, 0.4982], ["O", 0.7767, 0.7453, 0.0365], ["O", 0.7929, 0.5133, 0.0465], ["Al", 0.4778, 0.0946, 0.4802], ["B", 0.9912, 0.1364, 0.4969], ["Al", 0.9045, 0.9442, 0.595], ["Al", 0.7362, 0.07, 0.8004], ["O", 0.7169, 0.2737, 0.316], ["O", 0.8883, 0.916, 0.2325], ["B", 0.8365, 0.8992, 0.8316], ["B", 0.7437, 0.4888, 0.935], ["B", 0.5624, 0.1328, 0.0244], ["O", 0.9776, 0.477, 0.1232], ["O", 0.1982, 0.3658, 0.0784], ["O", 0.0858, 0.1933, 0.7827], ["O", 0.953, 0.6091, 0.9712], ["Al", 0.4664, 0.6339, 0.1858], ["Al", 0.361, 0.0253, 0.0155], ["Al", 0.9528, 0.218, 0.8641], ["O", 0.4003, 0.7379, 0.0966], ["B", 0.992, 0.8995, 0.179], ["Al", 0.6666, 0.9292, 0.4207], ["Al", 0.8515, 0.0223, 0.3409], ["O", 0.8269, 0.948, 0.7236], ["Al", 0.4921, 0.4295, 0.618], ["Al", 0.7137, 0.5642, 0.2257], ["Al", 0.1195, 0.2691, 0.3765], ["O", 0.5242, 0.9522, 0.4759], ["O", 0.8563, 0.1138, 0.8759], ["O", 0.2109, 0.5498, 0.474], ["O", 0.3271, 0.62, 0.8799], ["O", 0.9629, 0.1131, 0.3792], ["Al", 0.625, 0.1633, 0.2801], ["O", 0.6547, 0.561, 0.9005], ["B", 0.3321, 0.2306, 0.5998], ["O", 0.5967, 0.1674, 0.5351], ["O", 0.9779, 0.0688, 0.5869], ["Al", 0.6469, 0.6806, 0.9954], ["B", 0.5304, 0.8456, 0.5381], ["O", 0.4546, 0.1373, 0.989], ["O", 0.6811, 0.8271, 0.3118], ["O", 0.2796, 0.6327, 0.6777], ["Al", 0.3549, 0.1845, 0.2453], ["Al", 0.0884, 0.69, 0.188], ["B", 0.8736, 0.4453, 0.5208], ["Al", 0.7352, 0.7155, 0.4066], ["O", 0.4533, 0.9196, 0.041], ["B", 0.4666, 0.8126, 0.0255], ["O", 0.2267, 0.7799, 0.4931], ["O", 0.175, 0.649, 0.0822], ["O", 0.5972, 0.1991, 0.1247], ["O", 0.0406, 0.5977, 0.301], ["O", 0.2434, 0.9424, 0.365], ["O", 0.775, 0.4064, 0.8683], ["O", 0.6364, 0.8028, 0.5178], ["O", 0.0471, 0.6474, 0.5556], ["O", 0.6998, 0.9312, 0.1063], ["Al", 0.1535, 0.5547, 0.6196], ["O", 0.2112, 0.1697, 0.3091], ["B", 0.9125, 0.5313, 0.0431], ["Al", 0.1969, 0.0297, 0.252], ["B", 0.6955, 0.9718, 0.9998], ["O", 0.309, 0.0676, 0.1559], ["O", 0.7178, 0.206, 0.7077], ["O", 0.7032, 0.0499, 0.3231], ["O", 0.9194, 0.8333, 0.8683], ["Al", 0.7639, 0.8156, 0.1836], ["O", 0.4448, 0.802, 0.5962], ["O", 0.222, 0.3578, 0.4376], ["O", 0.3861, 0.5318, 0.104], ["O", 0.8078, 0.451, 0.2756], ["O", 0.4007, 0.3201, 0.6039], ["O", 0.0776, 0.9713, 0.1848], ["B", 0.2438, 0.9597, 0.7986], ["O", 0.9545, 0.4518, 0.45], ["O", 0.8526, 0.6909, 0.5021], ["O", 0.653, 0.5894, 0.3787], ["Al", 0.0594, 0.3047, 0.672], ["Al", 0.3042, 0.6342, 0.0261], ["O", 0.4801, 0.1423, 0.3276], ["O", 0.7948, 0.4314, 0.5924], ["Al", 0.1272, 0.6597, 0.4199], ["O", 0.9975, 0.7951, 0.1184], ["O", 0.2611, 0.8585, 0.7496], ["O", 0.2309, 0.2334, 0.6662], ["O", 0.6292, 0.4184, 0.2029], ["B", 0.72, 0.3723, 0.2674], ["Al", 0.9635, 0.4659, 0.2888], ["Al", 0.0575, 0.3478, 0.1022], ["O", 0.2115, 0.0439, 0.7235], ["B", 0.9528, 0.724, 0.5515], ["Al", 0.3033, 0.4227, 0.1616], ["Al", 0.5327, 0.3375, 0.1078], ["Al", 0.3045, 0.7814, 0.6325], ["O", 0.8054, 0.6814, 0.2555], ["O", 0.1489, 0.7698, 0.3115], ["O", 0.6069, 0.6309, 0.1359], ["B", 0.5362, 0.5757, 0.408], ["Al", 0.55, 0.4561, 0.8434], ["O", 0.0456, 0.2397, 0.5153], ["O", 0.9839, 0.8267, 0.5859], ["Al", 0.9168, 0.7459, 0.9859], ["O", 0.7389, 0.9294, 0.8943], ["O", 0.3529, 0.1353, 0.5401], ["O", 0.2664, 0.4892, 0.2902], ["O", 0.039, 0.3375, 0.2655], ["O", 0.919, 0.3045, 0.7351], ["Al", 0.7668, 0.3469, 0.7222], ["B", 0.1794, 0.149, 0.7301], ["O", 0.9836, 0.2751, 0.9994], ["O", 0.5411, 0.7655, 0.9507], ["O", 0.5279, 0.3807, 0.9664], ["B", 0.3484, 0.5885, 0.7711], ["O", 0.6086, 0.4008, 0.7138], ["O", 0.4365, 0.5159, 0.7473], ["B", 0.6371, 0.1418, 0.6439], ["B", 0.2127, 0.8401, 0.3903], ["B", 0.2383, 0.4609, 0.399], ["O", 0.2586, 0.985, 0.915], ["O", 0.4032, 0.3126, 0.1869], ["O", 0.4608, 0.6285, 0.3362], ["O", 0.109, 0.4385, 0.6811], ["O", 0.6164, 0.0458, 0.7021], ["O", 0.8128, 0.9489, 0.47]]}, "run_times": ["r²SCAN and HSE06 on the channel's crystal in our DFT code (8 atoms): 26 s on 16 vCPUs (Intel Xeon).", "melt, quench and vibrations of the glass with PET-MAD, 6 runs (125 atoms): 1,230 to 2,895 s each on 4 vCPUs (AMD EPYC, Intel Xeon).", "r²SCAN relaxation of the glass in our DFT code, 6 runs (125 atoms): 151 to 278 s each on 16 vCPUs (AMD EPYC).", "levels of the glass in our DFT code, once with HSE06 and twice with dielectric-dependent PBE0, 6 runs (125 atoms): 172 to 465 s each on 16 vCPUs (AMD EPYC, Intel Xeon).", "melt and quench of the insulator on the channel with PET-MAD, 10 runs (244 atoms): 619 to 1,450 s each on 16 vCPUs (AMD EPYC, Intel Xeon).", "r²SCAN relaxation of the stack in our DFT code, 10 runs (244 atoms): 80 to 220 s each on 16 vCPUs (AMD EPYC, Intel Xeon)."]}